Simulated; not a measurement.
{"material": "amorphous SiO₂/largely crystalline HfO₂ with an oxide layer of 50% P and 50% V, at 10.9×10¹⁴ cations/cm²", "family": "thinner and thicker dipole layers between amorphous silica and largely crystalline hafnia", "design": {"dopant": "P", "codopant": "V", "share": 50, "cations": 12}, "added_cations_1e14_per_cm2": {"P": 5.44, "V": 5.44}, "method": "Learned potentials made this structure. NEP89 quenched the two films, and PET-MAD relaxed them, and then, with every mass set to 25 u, melted the middle of the stack at 5000 K, held it at 3200 K for 4.5 ps, cooled it to 1400 K in 9 ps and then to 100 K, and relaxed it. r²SCAN at 500 eV (PAW, Γ point, dipole correction) then relaxed it for up to 12 steps, towards 0.12 eV/Å. Atoms tagged 0 stayed where the potentials put them, and those tagged 2 moved as one body. The undoped stacks' and crystalline oxides' values were calculated beforehand in the DFT code, with the same PAW files. A threshold shift is the vacuum step of a blank, which is the same stack with a layer of HfO₂, less this stack's. In trials with P alone, at eight cations a cell, no chain of bonds joined the silica to the hafnia in 3 of 16 cells. The shift of such a cell is that of two separate faces with the oxide between them, and not of a bonded gate stack. The blank's layer has as many cations as this one. What HSE06 adds to the blank is taken from a blank with eight. No cell was tested for whether bonds still join the silica to the hafnia.", "check_against_measurements": "At this dose the method failed its check. With La, Al and Y, mean shifts from the blank were 0.37 V off, where predicting no shift gives 0.29, though the three came out in the measured order. From the stack with no layer, which wasn't the check's zero, they were 0.20 V off. The measured values were interpolated or scaled from other doses, and the other elements and quantities are unchecked at this one. No measured shift was compared for P. No measured shift was compared for V.", "limits": "There is no silicon channel, gate metal or fixed charge, and the layer was put at the interface by hand. The potentials have no explicit long-range electrostatics. PET-MAD's energies favour large dipoles more than r²SCAN's do, so it probably exaggerates differences between layers. The slab's free faces can set its gap. The melt's height is fixed by an assumed volume for each oxide, which the added thickness mostly repeats.", "note": "This is one small glass. Its step scatters from glass to glass by 0.6 to 1.2 V, depending on the layer, so only the mean of many is a prediction. A state's shares are as the DFT code divides it among the atoms, and another division would give other shares.", "zero_of_the_shifts": "The blank only adds HfO₂ to HfO₂, which should shift nothing, yet its vacuum step lies 0.41 ± 0.05 V from that of the stack with no layer, for an unknown cause. So the zero of these shifts is unsure by about that much, and those from the blank were mostly more negative than the measured ones.", "r2SCAN": {"vacuum_step_hafnia_less_silica_eV": -1.117, "slab_gap_eV": 1.98, "highest_filled_state_shares": {"Si": 0.0, "O": 0.94, "Hf": 0.02, "V": 0.0, "P": 0.03}, "lowest_empty_state_shares": {"Si": 0.0, "O": 0.25, "Hf": 0.0, "V": 0.72, "P": 0.02}, "threshold_shift_V": -0.231, "largest_force_left_eV_per_angstrom": 0.08, "dopants": {"P": {"effective_coordination_number": 3.93, "oxygen_bond_angstrom": 1.535, "share_of_its_oxygens_on_Si": 0.08, "share_of_its_oxygens_on_Hf": 0.58}, "V": {"effective_coordination_number": 3.56, "oxygen_bond_angstrom": 1.703, "share_of_its_oxygens_on_Si": 0.0, "share_of_its_oxygens_on_Hf": 0.48}}, "Si_O_Si_bridges": 47, "oxygens_on_one_Si": 2, "O_O_bonds": 0}, "structure_from_the_learned_potentials": {"cell_angstrom": [10.5, 10.5, 32.0], "elements": "Si O Si Si Si O O O O Si O O Si O O O O O Si O O Si O O Si Si O Si O Si O O O O Si O O Si O Si O O O Si Si O Si Si Si O Si O O O Si O O O O O O O O Si O O O O O Si O O O Hf Hf Hf Hf Hf Hf O Hf O Hf O O O O O Hf Hf O O O O Hf O O O Hf O O O O O Hf O O O O Hf Hf Hf Hf O O O O O O O O Hf O Hf O O O Hf O O O O Hf O O O O Hf O Hf O O Hf O O O O O O V V V O O O O O V O V O O P O O P P O O O P O O O O O O O O O O O P P O V", "tags": "111101100011101111100011001001100010010001111001001111000110010000110111121221211111212122211222211112121211212212112211112112211122112222221222111111111111111111111111111111111111111111", "positions_angstrom": [[9.154, 8.774, 11.805], [8.596, 10.287, 11.926], [6.487, 7.782, 11.899], [2.233, 7.178, 9.456], [8.864, 7.868, 6.373], [10.33, 1.86, 11.719], [1.618, 5.83, 10.141], [5.533, 2.681, 6.711], [7.373, 4.471, 6.071], [2.384, 2.802, 8.926], [7.36, 5.45, 17.223], [9.333, 3.946, 10.347], [5.033, 5.077, 11.703], [10.433, 10.126, 8.601], [4.181, 10.084, 10.67], [8.704, 1.221, 9.76], [9.228, 8.206, 10.265], [3.322, 1.79, 9.737], [7.998, 7.501, 9.448], [9.747, 3.645, 5.422], [7.304, 3.575, 8.515], [9.928, 2.061, 5.802], [5.82, 6.357, 12.281], [0.149, 8.852, 12.391], [4.35, 5.27, 8.83], [6.373, 3.944, 7.221], [2.092, 8.291, 10.604], [0.784, 9.171, 7.589], [3.167, 4.187, 8.711], [1.891, 5.42, 11.709], [0.965, 4.154, 12.035], [6.188, 0.344, 5.692], [8.029, 0.079, 7.537], [1.421, 7.861, 8.275], [0.154, 3.26, 10.978], [2.064, 2.247, 7.463], [4.922, 0.519, 8.044], [6.268, 2.282, 11.935], [10.311, 8.581, 6.452], [8.949, 4.845, 6.203], [3.718, 6.763, 8.91], [5.058, 7.053, 15.832], [7.994, 7.877, 12.52], [8.536, 4.515, 9.076], [4.6, 0.821, 9.677], [1.906, 10.106, 6.906], [2.13, 1.106, 6.33], [8.885, 1.248, 11.359], [5.07, 1.144, 6.544], [5.334, 5.141, 7.562], [4.129, 9.684, 12.259], [5.529, 8.928, 12.526], [5.761, 1.585, 10.552], [7.954, 5.908, 9.628], [7.746, 10.481, 5.931], [3.649, 1.097, 5.746], [9.071, 6.394, 5.698], [5.256, 5.001, 10.116], [5.65, 3.715, 12.266], [9.815, 1.931, 7.431], [0.899, 1.515, 5.331], [3.881, 0.456, 13.29], [9.45, 4.824, 7.76], [9.256, 0.728, 8.37], [8.181, 7.773, 7.858], [7.981, 8.925, 5.492], [3.45, 5.132, 11.998], [7.854, 2.338, 11.915], [8.751, 1.072, 5.214], [1.597, 8.196, 12.15], [6.654, 7.995, 10.263], [1.016, 2.952, 9.678], [1.762, 0.523, 22.994], [7.032, 9.131, 26.356], [4.668, 2.863, 16.493], [8.782, 6.547, 25.258], [5.28, 1.296, 25.255], [3.387, 4.701, 22.762], [5.28, 6.545, 25.259], [7.689, 0.701, 18.533], [7.104, 4.997, 22.676], [9.989, 2.598, 19.06], [0.884, 2.973, 17.567], [4.525, 4.384, 18.552], [1.779, 10.426, 26.726], [8.45, 9.193, 22.141], [0.035, 5.139, 24.778], [1.94, 6.275, 23.127], [0.032, 9.134, 26.357], [1.78, 6.546, 25.262], [0.028, 10.388, 24.773], [3.286, 8.433, 21.767], [6.385, 3.86, 21.053], [3.529, 10.383, 24.771], [0.032, 3.882, 26.359], [7.032, 2.408, 24.967], [1.779, 2.732, 26.783], [7.093, 6.579, 21.289], [8.971, 7.386, 21.456], [5.336, 3.722, 23.242], [1.816, 3.714, 23.202], [8.782, 7.983, 26.784], [3.835, 3.138, 21.309], [5.28, 10.424, 26.728], [7.029, 0.014, 22.559], [0.032, 7.664, 24.967], [0.382, 2.972, 21.349], [5.169, 6.251, 23.061], [8.779, 10.425, 26.732], [5.22, 7.551, 21.511], [8.782, 1.296, 25.257], [3.532, 9.132, 26.356], [10.368, 10.374, 22.597], [1.781, 7.986, 26.786], [5.514, 9.138, 22.721], [1.674, 1.826, 19.439], [7.033, 10.382, 24.772], [3.53, 7.658, 24.97], [10.342, 0.638, 20.71], [8.78, 6.334, 23.177], [3.728, 0.472, 20.702], [3.617, 10.298, 22.52], [0.031, 2.416, 24.964], [3.423, 0.789, 18.766], [8.656, 3.807, 22.743], [7.032, 7.658, 24.968], [8.778, 5.174, 26.729], [1.717, 7.208, 21.366], [8.747, 1.001, 23.163], [10.322, 6.044, 14.592], [5.281, 2.732, 26.781], [3.527, 5.131, 24.776], [0.002, 4.5, 22.704], [1.932, 4.541, 18.817], [7.029, 5.132, 24.773], [3.53, 2.409, 24.968], [5.279, 5.173, 26.731], [3.53, 3.88, 26.359], [8.783, 2.733, 26.785], [1.778, 1.298, 25.254], [6.632, 1.352, 20.959], [5.281, 7.983, 26.782], [7.031, 3.88, 26.357], [1.781, 5.175, 26.738], [5.085, 0.884, 15.614], [4.215, 4.764, 15.904], [2.938, 2.348, 17.336], [2.23, 10.181, 17.611], [3.342, 5.826, 20.876], [6.736, 6.985, 16.574], [0.039, 7.967, 18.427], [5.36, 2.728, 21.812], [3.25, 6.467, 17.514], [2.632, 6.608, 15.156], [4.116, 2.698, 14.449], [9.207, 7.688, 19.409], [1.022, 9.524, 15.452], [6.835, 1.825, 19.2], [0.029, 5.942, 21.241], [0.901, 6.035, 15.722], [0.116, 6.832, 17.141], [6.658, 8.228, 17.857], [4.761, 1.342, 14.202], [5.254, 1.808, 18.399], [0.326, 8.502, 21.996], [3.779, 6.196, 16.088], [5.594, 8.612, 18.946], [7.725, 7.504, 15.499], [4.678, 9.646, 18.356], [1.209, 4.425, 16.162], [0.96, 10.251, 16.722], [1.442, 6.663, 12.6], [1.426, 7.769, 19.374], [4.849, 7.325, 19.417], [10.374, 9.559, 17.72], [6.048, 1.428, 13.324], [5.23, 1.161, 23.05], [7.482, 3.428, 18.662], [9.244, 3.75, 16.858], [6.289, 9.033, 20.244], [2.887, 8.842, 12.838], [6.739, 3.256, 16.317], [7.802, 3.911, 17.205], [0.322, 2.007, 20.202], [0.505, 1.235, 16.664], [3.349, 5.379, 19.018]]}, "structure_after_r2SCAN": {"cell_angstrom": [10.5, 10.5, 32.0], "elements": "Si O Si Si Si O O O O Si O O Si O O O O O Si O O Si O O Si Si O Si O Si O O O O Si O O Si O Si O O O Si Si O Si Si Si O Si O O O Si O O O O O O O O Si O O O O O Si O O O Hf Hf Hf Hf Hf Hf O Hf O Hf O O O O O Hf Hf O O O O Hf O O O Hf O O O O O Hf O O O O Hf Hf Hf Hf O O O O O O O O Hf O Hf O O O Hf O O O O Hf O O O O Hf O Hf O O Hf O O O O O O V V V O O O O O V O V O O P O O P P O O O P O O O O O O O O O O O P P O V", "tags": "111101100011101111100011001001100010010001111001001111000110010000110111121221211111212122211222211112121211212212112211112112211122112222221222111111111111111111111111111111111111111111", "positions_angstrom": [[9.158, 8.709, 11.817], [8.635, 10.231, 11.913], [6.459, 7.805, 11.872], [2.231, 7.174, 9.458], [8.864, 7.868, 6.373], [10.327, 1.832, 11.716], [1.613, 5.827, 10.147], [5.533, 2.681, 6.711], [7.373, 4.471, 6.071], [2.384, 2.802, 8.926], [6.826, 5.338, 17.212], [9.314, 3.904, 10.342], [5.041, 5.064, 11.684], [10.433, 10.126, 8.601], [4.146, 10.02, 10.564], [8.696, 1.207, 9.766], [9.241, 8.157, 10.275], [3.329, 1.794, 9.735], [8.003, 7.486, 9.444], [9.747, 3.645, 5.422], [7.304, 3.575, 8.515], [9.928, 2.061, 5.802], [5.722, 6.411, 12.249], [0.141, 8.736, 12.436], [4.35, 5.27, 8.83], [6.373, 3.944, 7.221], [2.073, 8.266, 10.627], [0.784, 9.171, 7.589], [3.167, 4.187, 8.711], [1.907, 5.379, 11.7], [0.935, 4.15, 12.031], [6.188, 0.344, 5.692], [8.029, 0.079, 7.537], [1.421, 7.861, 8.275], [0.14, 3.236, 10.98], [2.064, 2.247, 7.463], [4.922, 0.519, 8.044], [6.256, 2.263, 11.996], [10.311, 8.581, 6.452], [8.949, 4.845, 6.203], [3.718, 6.763, 8.91], [4.523, 6.927, 15.968], [7.957, 7.85, 12.517], [8.536, 4.507, 9.075], [4.596, 0.813, 9.668], [1.906, 10.106, 6.906], [2.13, 1.106, 6.33], [8.887, 1.201, 11.368], [5.07, 1.144, 6.544], [5.334, 5.141, 7.562], [4.102, 9.692, 12.167], [5.526, 8.993, 12.474], [5.723, 1.545, 10.627], [7.958, 5.896, 9.637], [7.746, 10.481, 5.931], [3.649, 1.097, 5.746], [9.071, 6.394, 5.698], [5.273, 4.992, 10.101], [5.735, 3.749, 12.268], [9.815, 1.931, 7.431], [0.899, 1.515, 5.331], [3.808, 0.572, 13.03], [9.45, 4.824, 7.76], [9.256, 0.728, 8.37], [8.181, 7.773, 7.858], [7.981, 8.925, 5.492], [3.454, 5.006, 11.953], [7.84, 2.239, 11.983], [8.751, 1.072, 5.214], [1.614, 8.149, 12.184], [6.658, 8.004, 10.24], [1.022, 2.942, 9.691], [1.094, 0.27, 23.026], [6.356, 8.841, 26.363], [4.162, 2.689, 16.506], [8.107, 6.257, 25.264], [4.604, 1.005, 25.261], [2.695, 4.412, 22.774], [4.604, 6.255, 25.265], [7.122, 0.678, 18.647], [6.453, 4.715, 22.673], [9.422, 2.274, 18.96], [0.332, 2.713, 17.504], [3.86, 4.19, 18.653], [1.103, 10.136, 26.732], [7.829, 8.905, 22.227], [-0.641, 4.848, 24.785], [1.243, 5.979, 23.122], [-0.644, 8.844, 26.364], [1.104, 6.255, 25.268], [-0.648, 10.098, 24.78], [2.618, 8.175, 21.814], [5.735, 3.569, 21.048], [2.853, 10.093, 24.777], [-0.644, 3.592, 26.366], [6.356, 2.118, 24.974], [1.103, 2.442, 26.789], [6.428, 6.317, 21.306], [8.304, 7.126, 21.44], [4.677, 3.436, 23.271], [1.132, 3.419, 23.206], [8.106, 7.693, 26.791], [3.174, 2.874, 21.325], [4.604, 10.134, 26.734], [6.365, -0.283, 22.537], [-0.644, 7.374, 24.974], [-0.258, 2.88, 21.212], [4.486, 5.957, 23.06], [8.103, 10.134, 26.738], [4.574, 7.317, 21.584], [8.106, 1.006, 25.263], [2.856, 8.841, 26.362], [9.695, 10.126, 22.608], [1.105, 7.695, 26.792], [4.837, 8.867, 22.798], [1.126, 1.624, 19.449], [6.357, 10.091, 24.778], [2.854, 7.368, 24.976], [9.772, 0.478, 20.762], [8.127, 6.058, 23.167], [3.128, 0.228, 20.744], [2.94, 10.035, 22.558], [-0.645, 2.126, 24.971], [2.902, 0.634, 18.822], [8.005, 3.537, 22.744], [6.356, 7.368, 24.974], [8.102, 4.884, 26.735], [1.046, 6.965, 21.384], [8.059, 0.73, 23.158], [9.986, 5.821, 14.375], [4.605, 2.442, 26.788], [2.851, 4.841, 24.782], [-0.66, 4.267, 22.701], [1.254, 4.279, 18.746], [6.353, 4.842, 24.78], [2.854, 2.119, 24.974], [4.603, 4.883, 26.738], [2.854, 3.59, 26.365], [8.107, 2.442, 26.791], [1.102, 1.007, 25.26], [5.978, 1.133, 21.006], [4.605, 7.693, 26.788], [6.355, 3.59, 26.363], [1.105, 4.885, 26.744], [4.674, 0.789, 15.524], [3.741, 4.612, 16.031], [2.422, 2.131, 17.298], [1.755, 9.935, 17.713], [2.66, 5.567, 20.878], [6.213, 6.905, 16.666], [-0.539, 7.594, 18.384], [4.691, 2.453, 21.854], [2.683, 6.29, 17.599], [2.136, 6.387, 15.228], [3.885, 2.707, 14.373], [8.62, 7.361, 19.365], [0.632, 9.18, 15.543], [6.265, 1.794, 19.324], [-0.642, 5.72, 21.248], [0.402, 5.751, 15.643], [-0.477, 6.524, 17.031], [6.165, 8.066, 18.014], [4.562, 1.372, 14.124], [4.71, 1.726, 18.473], [-0.32, 8.289, 21.917], [3.265, 6.03, 16.2], [5.089, 8.501, 19.079], [7.173, 7.488, 15.589], [4.272, 9.586, 18.446], [0.663, 4.122, 16.035], [0.511, 9.944, 16.788], [1.544, 6.615, 12.639], [0.839, 7.319, 19.329], [4.262, 7.259, 19.493], [9.916, 9.231, 17.767], [5.954, 1.495, 13.428], [4.563, 0.89, 23.062], [6.97, 3.394, 18.752], [8.708, 3.636, 16.892], [5.781, 8.872, 20.397], [2.899, 8.853, 12.836], [6.22, 3.096, 16.422], [7.274, 3.796, 17.276], [-0.255, 1.81, 20.163], [0.019, 0.911, 16.672], [2.641, 5.148, 19.057]]}, "run_times": ["melt and quench of 2 cells with the learned potential PET-MAD, 64 runs (186 atoms): 2,482 to 6,458 s each on 4 vCPUs (AMD EPYC, Intel Xeon).", "r²SCAN relaxation, 127 runs (186 atoms): 178 to 1,046 s each on 16 vCPUs (AMD EPYC, Intel Xeon).", "HSE06 single point, 4 runs (186 atoms): 775 to 1,343 s each on 16 vCPUs (AMD EPYC, Intel Xeon)."]}